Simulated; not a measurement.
{"formula": "Na5Gd4Si4O16F", "space_group": "I-4", "property": "band gap and magnetic moments under pressure", "method": {"name": "r²SCAN, from cells of slightly less and more volume with the shape and atoms relaxed, at 0 K", "program": "dft", "known_error": "In our tests of r²SCAN on nine mostly stiff crystals without moments, the gap's dE/d ln V was on average 1.0 eV from the measured one and its dE/dP 7 meV per GPa, though a soft crystal's error per GPa can be many times that, and those tests say nothing of a magnet's slopes."}, "notes": ["The remaining notes are on the crystal's structure and ground state.", "The gap in r²SCAN is typically 20 to 30% too narrow, by our tests.", "r²SCAN can choose the wrong magnetic order, or give one to a crystal that really has none."], "caution": "The crystal's structure or ground state is in some doubt; see the notes after the results.", "values": {"gap_slope_with_pressure_meV_per_GPa": 53.5, "gap_slope_with_log_volume_eV": -5.93, "least_direct_gap_slope_with_log_volume_eV": -6.03, "log_moment_slope_with_log_volume": 0.01, "hydrostatic_bulk_modulus_GPa": 111}, "structure": {"cell": {"a": 11.689, "c": 5.439}, "sites": [["Na", "2a", 0, 0, 0], ["Na", "8g", 0.0889, 0.3943, 0.4875], ["Gd", "8g", 0.1159, 0.8169, 0.4768], ["Si", "8g", 0.1031, 0.2474, 0.9893], ["O", "8g", 0.0345, 0.2101, 0.7413], ["O", "8g", 0.0482, 0.1851, 0.2287], ["O", "8g", 0.1079, 0.386, 0.0217], ["O", "8g", 0.2032, 0.7658, 0.062], ["F", "2b", 0, 0, 0.5]], "relaxed_in": "r²SCAN", "starting_structure": "a calculated one from the Materials Project"}, "ground_state": {"method": "r²SCAN", "program": "dft", "energy_above_hull_meV_per_atom": 0, "band_gap_eV": 5.12, "magnetic_order": "antiferromagnetic", "kind_of_order_is_decided_in_this_method": false}, "notes_on_the_results": {"notes": ["With 2% less and more volume (steps of 0.02 in ln V), and the shape and atoms relaxed, in the same magnetic order, the pressure changes by +2.32 and −2.12 GPa, which is a bulk modulus of 111 GPa. Each 1% of volume changes a by 0.36% and c by 0.29%.", "The r²SCAN gap changes by +117 meV when squeezed and by −120 meV when stretched, so dE/d ln V is −5.93 eV and dE/dP is 53.5 meV per GPa.", "The least direct gap changes by +119 meV when squeezed and by −122 meV when stretched, so its dE/d ln V is −6.03 eV and its dE/dP is 54.3 meV per GPa.", "The integral of the spin density's size, which is 0.94 μB per atom, changes by −0.03% when squeezed and by +0.03% when stretched, so d ln m/d ln V is 0.01.", "The remaining notes are on the crystal's structure and ground state.", "The magnetic order is undecided, since the lowest states are too close to rank with confidence."]}, "run_times": {"this_property": ["r²SCAN relaxation in a fixed cell, 5 runs (30 atoms, 160 k-points, spin-polarised): from 1.9 min (2 steps) to 4.3 min (5 steps) on 16 vCPUs (AMD EPYC), summing to 15 min.", "r²SCAN single point with band energies, 3 runs (30 atoms, 160 k-points, bands at 29 k-points, spin-polarised): 72 to 84 s each on 16 vCPUs (AMD EPYC), summing to 3.9 min.", "Together these used 5.1 vCPU-hours."]}}